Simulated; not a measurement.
{"formula": "Sc2Cu2Ga3", "space_group": "Cmcm", "property": "Bader charges", "method": {"name": "r²SCAN, with Bader's analysis of the density", "program": "our DFT code", "known_error": "In our tests on over 100 crystals, our DFT code's and VASP's mean charges of an element differed by 0.01 e in the median, and by about 0.3 e at most, in perchlorates, where our DFT code's match a calculation with all the electrons."}, "notes": ["Sites are numbered by element in the order of the structure's list, and are given only where an element's atoms differ by 0.05 e or more.", "A Bader charge is not an oxidation state: in a salt it's usually smaller, and in an alloy it also counts how the atoms share the space.", "Our own script averages the atoms' charges, and gives any maximum of the density on a bond between two like atoms of a non-metal or metalloid to those atoms.", "Electrons between the atoms, as in an electride, count as an atom's unless the density has a maximum there."], "structure": {"cell": {"a": 4, "b": 17.308, "c": 6.733}, "sites": [["Sc", "4c", 0, 0.0493, 0.25], ["Sc", "4c", 0, 0.8424, 0.25], ["Cu", "8f", 0, 0.3053, 0.5583], ["Ga", "4c", 0, 0.2238, 0.25], ["Ga", "8f", 0, 0.4357, 0.0673]], "relaxed_in": "r²SCAN", "starting_structure": "a calculated one from the Alexandria database"}, "values": {"mean_charges_e": {"Sc": 1.55, "Cu": -0.47, "Ga": -0.72}, "charges_of_unlike_sites_e": {"Ga1": -0.28, "Ga2": -0.95}, "mean_basin_volumes_Å3": {"Sc": 12.0, "Cu": 15.6, "Ga": 20.4}}, "ground_state": {"method": "r²SCAN", "program": "our DFT code", "energy_above_hull_meV_per_atom": 56, "magnetic_order": "none"}, "run_times": {"this_property": ["Our DFT code, r²SCAN single point with Bader charges (14 atoms, 400 k-points): 35 s on 16 vCPUs (Intel Xeon)."]}}